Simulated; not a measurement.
{"formula": "C9H6N2O2S", "space_group": "P-1", "property": "effective masses", "method": {"name": "r²SCAN+rVV10 without spin–orbit coupling or phonons, as the bare bands' conductivity masses, averaged over each edge's carriers at 300 K", "program": "The DFT code and BoltzTraP2 26.3.1"}, "notes": ["A carrier's mass is the harmonic mean over directions.", "The distance to the next band is the least at one k-point, among the states within 0.1 eV of the edge.", "Coordinates of k are in the reciprocal axes of the conventional cell.", "The remaining notes are on the crystal's structure and ground state.", "In a crystal of molecules, the gap in r²SCAN+rVV10 was typically 35 to 45% narrower than by G₀W₀ in our tests."], "values": {"electron_mass_mₑ": 3.2, "electron_masses_by_direction_mₑ": {"at 12° from [1−11]": 1.6, "at 19° from the normal to the ac plane": 3.2, "at 22° from a": 40}, "electron_density_of_states_mass_mₑ": 5.7, "effective_density_of_conduction_states_at_300_K_per_cm3": 3.4e+20, "conduction_bottom_at": "zone-boundary point k = (0, 0.5, −0.5)", "distance_to_the_next_conduction_band_eV": 0.22, "hole_mass_mₑ": 5.3, "hole_masses_by_direction_mₑ": {"at 5° from a": 2.2, "at 18° from [01−1]": 13, "at 10° from [011]": 33}, "hole_density_of_states_mass_mₑ": 6.0, "effective_density_of_valence_states_at_300_K_per_cm3": 3.7e+20, "valence_top_at": "zone-boundary point k = (0.5, −0.5, 0)", "distance_to_the_next_valence_band_eV": 0.01}, "structure": {"cell": {"a": 4.856, "b": 8.854, "c": 10.457, "alpha": 108.23, "beta": 94.72, "gamma": 98.36}, "sites": [["C", "2i", 0.0471, 0.214, 0.4358], ["C", "2i", 0.0896, 0.0226, 0.1801], ["C", "2i", 0.0939, 0.7713, 0.6807], ["C", "2i", 0.2161, 0.0976, 0.4204], ["C", "2i", 0.2367, 0.9989, 0.2904], ["C", "2i", 0.2734, 0.6526, 0.669], ["C", "2i", 0.2844, 0.3626, 0.0142], ["C", "2i", 0.3849, 0.4883, 0.2496], ["C", "2i", 0.4293, 0.6334, 0.7735], ["H", "2i", 0.0205, 0.2917, 0.5353], ["H", "2i", 0.0857, 0.5478, 0.1235], ["H", "2i", 0.1038, 0.9487, 0.0771], ["H", "2i", 0.2921, 0.5753, 0.5677], ["H", "2i", 0.329, 0.0853, 0.5092], ["H", "2i", 0.3634, 0.9049, 0.2733], ["O", "2i", 0.1753, 0.3396, 0.8984], ["O", "2i", 0.3647, 0.587, 0.358], ["N", "2i", 0.0704, 0.8654, 0.8071], ["N", "2i", 0.231, 0.4746, 0.1284], ["S", "2i", 0.4592, 0.7457, 0.9462]], "relaxed_in": "r²SCAN+rVV10", "starting_structure": "a measured one from the Crystallography Open Database"}, "ground_state": {"method": "r²SCAN+rVV10", "program": "dft", "energy_above_hull_meV_per_atom": 225, "magnetic_order": "none"}, "notes_on_the_results": {"notes": ["The remaining notes are on the crystal's structure and ground state.", "Its volume ends 7% smaller than in the measured structure from which it began. The calculation leaves out thermal and zero-point expansion."], "on_the_method": {"known_error": "We have no test on crystals of molecules or on bands as narrow as its electrons' and holes', whose masses depend strongly on the functional, and whose real carriers often hop as small polarons."}}, "run_times": {"this_property": ["r²SCAN+rVV10 single point with band energies, 4 runs (40 atoms, 30 k-points): from 14 s (bands at 74 k-points) to 26 s (bands at 320 k-points) on 16 vCPUs (AMD EPYC), summing to 81 s.", "BoltzTraP2, band interpolation and Boltzmann transport (40 atoms, 4 bands, 333 irreducible k-points): 4 s on 4 vCPUs (AMD EPYC).", "Together these used 22 vCPU-minutes."]}}